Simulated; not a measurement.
{"series": "N2O* → NO* + N* on Ru(0001)", "what_changes": "the layer that covers the face", "about": "These values are gathered from the members' own records, and the series may have further members that aren't given here. A pair of members is compared in the methods that have both. The methods disagree on it if two put it in opposite orders, each by more than any stated margin, and it's otherwise too close to tell if one is within that margin. Signs are counted likewise. A percentage is null where the mean size is within the margin. Agreement between methods doesn't show that they're right.", "quantities": [{"quantity": "the top above the free molecule, in eV", "methods_and_checks": ["Plane-wave PAW DFT. rev-vdW-DF2 made the structures and vibrations, from starts that learned potentials proposed, and r²SCAN+rVV10, optB88-vdW and RPBE are single points on those structures. optB88-vdW is close kin to rev-vdW-DF2, so their agreement shows little. RPBE has no dispersion, so it binds large fragments too weakly, to the slab and to each other. A star marks what is adsorbed. Energies are electronic, with no zero-point energy unless they say so. PET-MAD ran with D3 dispersion. A covered cell keeps its whole layer, and no barrier to getting through that is counted. Against 15 barriers of small molecules on Ru, Rh, Ir and NiAl, derived from measurements (three are those of functionals that match molecular beams, one of them RPBE), the mean absolute error was 0.41 eV (46% of the mean size) in rev-vdW-DF2, 0.50 (55%) in r²SCAN+rVV10, 0.35 (39%) in optB88-vdW and 0.16 (18%) in RPBE. On average rev-vdW-DF2 put the 7 from the gas 0.56 eV (77%) too low, the 5 splittings on the surface 0.29 eV (31%) too low and the 3 recombinations 0.28 eV (22%) too high. In rev-vdW-DF2, 29 differences between them of over 0.2 eV (0.87 on average) were 58% off, and 86% had the right sign. So rev-vdW-DF2 missed our pass mark (0.2 eV and 25%, with differences under 50% off and 85% right in sign). RPBE met it. Trends between faces are barely tested. No measured case had a halogen, a precursor or a large ligand, or was on Mo or a silicide. That check is of clean faces. Among spectators only two values were checked, water's binding among O on Ru and CO's barrier to burning among O on Rh (with 0.44 of a layer, against the measured 0.5), and the mean absolute error was 0.18 eV (20% of the mean size) in rev-vdW-DF2, 0.33 (37%) in r²SCAN+rVV10, 0.18 (21%) in optB88-vdW and 0.27 (30%) in RPBE. These are too few for a pass."], "members": [{"member": "none", "rev-vdW-DF2": -1.18, "r²SCAN+rVV10": -1.37, "optB88-vdW": -1.15, "RPBE": -0.15}, {"member": "cymene*, 1 in the cell, or 0.6 a nm² (cymene is p-cymene, C10H14)", "note": "Its own record lists doubts.", "rev-vdW-DF2": -1.24, "r²SCAN+rVV10": -1.42, "optB88-vdW": -1.23, "RPBE": -0.18}, {"member": "PhEt*, 2 in the cell, or 1.3 a nm² (PhEt is ethylbenzene, C8H10)", "rev-vdW-DF2": -1.33, "r²SCAN+rVV10": -1.53, "optB88-vdW": -1.33, "RPBE": -0.07}, {"member": "cod*, 2 in the cell, or 1.3 a nm² (cod is 1,5-cyclooctadiene, C8H12)", "rev-vdW-DF2": -1.32, "r²SCAN+rVV10": -1.49, "optB88-vdW": -1.32, "RPBE": -0.07}, {"member": "dmbd*, 2 in the cell, or 1.3 a nm² (dmbd is 2,3-dimethylbutadiene, C6H10)", "rev-vdW-DF2": -1.36, "r²SCAN+rVV10": -1.55, "optB88-vdW": -1.34, "RPBE": -0.21}, {"member": "dmpd*, 2 in the cell, or 1.3 a nm² (dmpd is 2,4-dimethylpentadienyl, C7H11)", "rev-vdW-DF2": -1.31, "r²SCAN+rVV10": -1.46, "optB88-vdW": -1.33, "RPBE": -0.27}, {"member": "hfac*, 2 in the cell, or 1.3 a nm² (hfac is hexafluoroacetylacetonate, C5HO2F6)", "note": "Its own record lists doubts.", "rev-vdW-DF2": -1.12, "r²SCAN+rVV10": -1.28, "optB88-vdW": -1.1, "RPBE": -0.03}, {"member": "(Cp)*, 3 in the cell, or 1.9 a nm² (Cp is cyclopentadienyl, C5H5)", "rev-vdW-DF2": -1.36, "r²SCAN+rVV10": -1.54, "optB88-vdW": -1.35, "RPBE": -0.21}, {"member": "(EtCp)*, 3 in the cell, or 1.9 a nm² (EtCp is ethylcyclopentadienyl, C7H9)", "rev-vdW-DF2": -1.44, "r²SCAN+rVV10": -1.67, "optB88-vdW": -1.43, "RPBE": 0.04}, {"member": "(MeCp)*, 3 in the cell, or 1.9 a nm² (MeCp is methylcyclopentadienyl, C6H7)", "rev-vdW-DF2": -1.24, "r²SCAN+rVV10": -1.4, "optB88-vdW": -1.26, "RPBE": -0.12}, {"member": "chd*, 3 in the cell, or 1.9 a nm² (chd is 1,3-cyclohexadiene, C6H8)", "rev-vdW-DF2": -1.39, "r²SCAN+rVV10": -1.53, "optB88-vdW": -1.39, "RPBE": -0.21}, {"member": "CH2CHCHCH2*, 2 in the cell, or 2.0 a nm²", "rev-vdW-DF2": -1.35, "r²SCAN+rVV10": -1.52, "optB88-vdW": -1.38, "RPBE": -0.25}, {"member": "acac*, 4 in the cell, or 2.5 a nm² (acac is acetylacetonate, C5H7O2)", "rev-vdW-DF2": -1.2, "r²SCAN+rVV10": -1.3, "optB88-vdW": -1.31, "RPBE": -0.23}, {"member": "CH2CHCH2*, 3 in the cell, or 2.9 a nm²", "rev-vdW-DF2": -1.41, "r²SCAN+rVV10": -1.6, "optB88-vdW": -1.43, "RPBE": -0.17}, {"member": "PF3*, 3 in the cell, or 2.9 a nm²", "note": "Its own record lists doubts.", "rev-vdW-DF2": -1.08, "r²SCAN+rVV10": -1.27, "optB88-vdW": -1.07, "RPBE": 0.08}, {"member": "tmm*, 3 in the cell, or 2.9 a nm² (tmm is trimethylenemethane, C4H6)", "note": "Its own record lists doubts.", "rev-vdW-DF2": -0.89, "r²SCAN+rVV10": -1.07, "optB88-vdW": -0.86, "RPBE": 0.68}, {"member": "Me-amd*, 5 in the cell, or 3.1 a nm² (Me-amd is N,N'-dimethylacetamidinate, C4H9N2)", "note": "Its own record lists doubts.", "rev-vdW-DF2": -1.04, "r²SCAN+rVV10": -1.22, "optB88-vdW": -1.03, "RPBE": 0.4}, {"member": "C2H5*, 5 in the cell, or 4.9 a nm²", "note": "Its own record lists doubts. ", "rev-vdW-DF2": -1.13, "r²SCAN+rVV10": -1.33, "optB88-vdW": -1.2, "RPBE": 0.27}, {"member": "CH3*, 6 in the cell, or 5.9 a nm²", "note": "Its own record lists doubts.", "rev-vdW-DF2": -0.91, "r²SCAN+rVV10": -0.98, "optB88-vdW": -1.07, "RPBE": 0.12}, {"member": "Cl*, 6 in the cell, or 5.9 a nm²", "note": "Its own record lists doubts.", "rev-vdW-DF2": -0.55, "r²SCAN+rVV10": -0.57, "optB88-vdW": -0.62, "RPBE": 0.27}, {"member": "CO*, 10 in the cell, or 9.8 a nm²", "note": "Its own record lists doubts.", "rev-vdW-DF2": -0.58, "r²SCAN+rVV10": -0.66, "optB88-vdW": -0.52, "RPBE": 0.73}, {"member": "O*, 10 in the cell, or 9.8 a nm²", "note": "Its own record lists doubts.", "rev-vdW-DF2": 0.17, "r²SCAN+rVV10": 0.07, "optB88-vdW": 0.16, "RPBE": 1.07}], "agreement": {"margin": 0.05, "all methods but RPBE": {"on_each_member's_sign": {"agree": 22, "disagree": 0}, "on_each_pair's_order": {"agree": 177, "disagree": 4, "too_close_to_tell": 50}}, "all methods": {"on_each_member's_sign": {"agree": 13, "disagree": 7, "too_close_to_tell": 2}, "on_each_pair's_order": {"agree": 142, "disagree": 37, "too_close_to_tell": 52}}, "r²SCAN+rVV10 against rev-vdW-DF2": {"on_each_member's_sign": {"agree": 22, "disagree": 0}, "on_each_pair's_order": {"agree": 189, "disagree": 0, "too_close_to_tell": 42}, "mean_difference": -0.156, "mean_absolute_difference_as_percent_of_the_mean_size": 13.9, "mean_absolute_difference_in_changes_between_members_as_percent_of_their_mean_size": 14.9}, "optB88-vdW against rev-vdW-DF2": {"on_each_member's_sign": {"agree": 22, "disagree": 0}, "on_each_pair's_order": {"agree": 185, "disagree": 0, "too_close_to_tell": 46}, "mean_difference": -0.0136, "mean_absolute_difference_as_percent_of_the_mean_size": 2.9, "mean_absolute_difference_in_changes_between_members_as_percent_of_their_mean_size": 14.0}, "RPBE against rev-vdW-DF2": {"on_each_member's_sign": {"agree": 13, "disagree": 7, "too_close_to_tell": 2}, "on_each_pair's_order": {"agree": 151, "disagree": 25, "too_close_to_tell": 55}, "mean_difference": 1.17, "mean_absolute_difference_as_percent_of_the_mean_size": 104.7, "mean_absolute_difference_in_changes_between_members_as_percent_of_their_mean_size": 58.4}}}]}